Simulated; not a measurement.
{"formula": "TaNiB2", "space_group": "Pnma", "property": "dilute substitutional solute", "of": {"solute": "O", "on_the_site_of": "B"}, "method": {"name": "r²SCAN supercell, relaxed in a fixed cell and corrected for its strain", "program": "dft", "known_error": "In pure non-magnetic metals, plain r²SCAN missed 22 measured heats of solution by 0.13 eV on average and up to 0.5, 32 changes of volume by 0.6 Å³ and up to 3.8, with transition metals' the worst, and 18 bindings with a vacancy by 0.07 eV and up to 0.2, and all three heats at saturation were 0.3 to 0.7 eV too high; no compound was checked."}, "notes": ["One atom of O took the place of one of B in a supercell of 96 atoms that repeats every 10.1 Å, and the atoms were relaxed in the fixed cell. Each of two unlike sites was calculated.", "An element's sites are numbered in the order in which the structure lists them.", "The values leave out spin–orbit coupling."], "values": {"replaces": "B", "site": ["B", "4c", 0.241, 0.25, 0.4243], "heat_of_solution_from_its_element_eV": 0.88, "chemical_potential_of_the_replaced_atom_for_that_heat_from_its_element_eV": -0.69, "heat_of_solution_at_saturation_eV": 4.81, "change_of_volume_Å3_per_solute_atom": 5.1}, "structure": {"cell": {"a": 5.992, "b": 3.108, "c": 8.132}, "sites": [["Ta", "4c", 0.133, 0.25, 0.1327], ["Ni", "4c", 0.0005, 0.25, 0.6159], ["B", "4c", 0.1715, 0.25, 0.8318], ["B", "4c", 0.241, 0.25, 0.4243]], "relaxed_in": "r²SCAN", "starting_structure": "a measured one from the Crystallography Open Database"}, "ground_state": {"method": "r²SCAN", "program": "dft", "energy_above_hull_meV_per_atom": 0, "magnetic_order": "none"}, "notes_on_the_results": {"notes": ["Its heat of solution on B2 is 0.88 eV, counted from O₂ molecules. That is for the growth of the host that favours the solute most, with a chemical potential, counted from the element at 0 K, of −0.69 eV for B, in equilibrium with solid TaNiB from our own calculations. The heat would be 1.16 eV on B1. At saturation the heat on B2 is 4.81 eV, with chemical potentials, counted from the elements at 0 K, of −3.94 eV for O and −0.69 eV for B, in equilibrium with solid TaNiB from our own calculations, solid Ta₃Ni₂₀B₆ from the Materials Project and solid TaBO₄ from the Materials Project. That heat depends on how stable solid TaNiB really is, for which only a predicted structure was used. The higher the heat at saturation, the less dissolves there. The other elements' sites weren't calculated, and may be cheaper.", "With the O on B2, relaxing moves the nearest atoms: 2 B by 0.20 Å outwards; 3 Ni by 0.02 Å outwards on average. The O ends 0.81 Å off the site, and as nearest neighbours has 3 Ta at 1.99 to 2.18 Å, 1 Ni at 2.01 Å and 2 B at 2.37 Å. By the cell's stress and the host's bulk modulus, each atom of O would swell the crystal by 5.1 Å³, or 54% of a mean atom's volume. For the fixed cell's strain, 0.02 eV has been taken off its energy there. This state has no moments, and no run started with one on the solute.", "On B1 the O would change the volume by +4.8 Å³, ends 0.79 Å off the site, and has 1 Ni at 1.93 Å and 3 Ta at 2.01 to 2.25 Å.", "No site between the atoms was calculated. Each cell was relaxed again after the O had been pushed 0.3 Å off its place, so that no symmetry could hold it. That gained no more than 0.02 eV. A lower form may still have been missed. Zero-point motion and the entropy of vibrations are left out."]}, "run_times": {"this_property": ["Choice of a supercell: 3 s on 16 vCPUs (AMD EPYC).", "r²SCAN single point, 7 runs: from 15 s (16 atoms, 1,152 k-points) to 4.7 min (96 atoms, 192 k-points) on 16 vCPUs (AMD EPYC), summing to 15 min.", "r²SCAN relaxation in a fixed cell, 6 runs (96 atoms, 3×3×3 k-mesh): from 68 s (4 steps) to 2.9 min (12 steps) on 16 vCPUs (AMD EPYC), summing to 12 min.", "Together these used 7.1 vCPU-hours.", "Its runs, timed or not, include those on the perfect crystal, but not any shared ones behind its elements' energies and its competing phases."]}}